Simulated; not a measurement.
{"formula": "YPdPt2Ga2", "space_group": "P-3m1", "property": "orbital make-up of the electronic states", "method": {"name": "r²SCAN, with Löwdin's projections of the states", "program": "our DFT code", "known_error": "In our tests on 61 crystals, our DFT code and VASP agreed within 0.05 eV on a centre and 1 point on a share nine times in ten, but another choice of orbitals often changes a share by 10 to 60% of itself, and typically moves a centre by 0.1 eV, or by 0.3 for an early metal's d and 0.7 for a metal's p."}, "notes": ["Our DFT code projects the states on free atoms' orbitals, made orthogonal by Löwdin's method, and our own script averages over energy, so counts and shares are approximate.", "A shell's centre is the mean energy of the middle 80% of its filled states, over all its element's atoms, and its marks are the means around their 10% and 90% points. Its count includes its share of the bonds, so a formally empty shell has one too.", "Energies are from the Fermi level, and states are counted down to −12 eV, or −17 for Y 4d, Ga 4s and Ga 4p. A shell may have gaps between its marks, so its centre is a mean and needn't be a level. Weight in a distant band can pull a mark far out, and the centre too.", "Densities of states are of both spins, and are converged to about 5%, except beside narrow peaks and in dips. Those at the Fermi level are averaged over about 0.1 eV, so beside a steep edge they take in its tail.", "The rest of the states lies in shells that aren't named, such as most elements' outer s, or in no orbital, as between the atoms. Most metals' empty p shells aren't projected on, so their neighbours' counts and shares take in part of that weight.", "The d shell of Y is wide enough to take in part of the neighbours' states, so its weight in the filled states and at the Fermi level can be too high.", "These states are calculated without spin–orbit coupling, which would split Pt 5d."], "values": {"filled_shells": {"Y 4d": {"electrons_per_atom": 1.9, "centre_eV": -2.86, "lower_mark_eV": -6.6, "upper_mark_eV": -0.5}, "Pd 4d": {"electrons_per_atom": 9.3, "centre_eV": -3.2, "lower_mark_eV": -5.3, "upper_mark_eV": -1.7}, "Pt 5d": {"electrons_per_atom": 9.0, "centre_eV": -3.67, "lower_mark_eV": -5.4, "upper_mark_eV": -2.1}, "Ga 4s": {"electrons_per_atom": 1.2, "centre_eV": -7.14, "lower_mark_eV": -9.3, "upper_mark_eV": -1.9}, "Ga 4p": {"electrons_per_atom": 2.2, "centre_eV": -3.76, "lower_mark_eV": -6.8, "upper_mark_eV": -0.7}}, "states_at_the_fermi_level_per_eV_per_atom": 0.37, "mean_states_per_eV_per_atom_in_ranges_from_the_fermi_level": {"−1.5 to 0 eV": 0.39, "−0.3 to 0 eV": 0.32, "0 to 0.3 eV": 0.38, "0 to 1.5 eV": 0.39}, "shares_at_the_fermi_level_percent": {"Ga 4p": 37, "Y 4d": 19, "Pt 5d": 18, "Pd 4d": 10, "Ga 4s": 4, "the rest": 12}, "states_at_the_fermi_level_per_eV_per_atom_of_its_element": {"Y 4d": 0.43, "Pd 4d": 0.21, "Pt 5d": 0.2, "Ga 4s": 0.045, "Ga 4p": 0.42}}, "structure": {"cell": {"a": 4.334, "c": 6.422}, "sites": [["Y", "1a", 0, 0, 0], ["Pd", "1b", 0, 0, 0.5], ["Pt", "2d", "1/3", "2/3", 0.2773], ["Ga", "2d", "1/3", "2/3", 0.6869]], "relaxed_in": "r²SCAN", "starting_structure": "a calculated one from the Alexandria database"}, "ground_state": {"method": "r²SCAN", "program": "our DFT code", "energy_above_hull_meV_per_atom": 0, "magnetic_order": "none"}, "notes_on_the_results": {"notes": ["Within 1.5 eV of the Fermi level the density of states, per eV and atom and averaged over about 0.1 eV, is highest (0.52) at −0.80 eV. Within 1.5 eV of the Fermi level it is lowest (0.29) at −0.25 eV."]}, "run_times": {"this_property": ["Our DFT code, r²SCAN single point with density of states (6 atoms, 600 k-points, 3,240-point k-mesh for the density of states): 16 s on 16 vCPUs (AMD EPYC)."]}}